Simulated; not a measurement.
{"formula": "SrPtCl6", "space_group": "C2/c", "property": "Bader charges", "method": {"name": "r²SCAN+rVV10, with Bader's analysis of the density", "program": "our DFT code", "known_error": "In our tests on over 100 crystals, our DFT code's and VASP's mean charges of an element differed by 0.01 e in the median, and by about 0.3 e at most, in perchlorates, where our DFT code's match a calculation with all the electrons."}, "notes": ["A Bader charge is not an oxidation state: in a salt it's usually smaller, and in an alloy it also counts how the atoms share the space.", "Our own script averages the atoms' charges, and gives any maximum of the density on a bond between two like atoms of a non-metal or metalloid to those atoms.", "The values leave out spin–orbit coupling.", "The remaining notes are on the crystal's structure and ground state.", "In our tests on compounds of Rh, Ir, Pd, Pt or Au with oxygen or a halogen, the gap in r²SCAN+rVV10 was typically 30 to 50% narrower than HSE06's, which may itself be too wide."], "caution": "The crystal's structure or ground state is in some doubt; see the notes after the results.", "values": {"mean_charges_e": {"Sr": 1.66, "Pt": 1.06, "Cl": -0.45}, "mean_basin_volumes_Å3": {"Sr": 18.5, "Pt": 14.2, "Cl": 27.7}}, "structure": {"cell": {"a": 9.388, "b": 8.352, "c": 10.149, "beta": 92.12}, "sites": [["Sr", "4e", 0, 0.5331, 0.25], ["Pt", "4c", 0.25, 0.25, 0], ["Cl", "8f", 0.02, 0.1827, 0.9256], ["Cl", "8f", 0.1876, 0.2232, 0.2192], ["Cl", "8f", 0.1856, 0.4811, 0.5014]], "relaxed_in": "r²SCAN+rVV10", "starting_structure": "a calculated one from the Alexandria database"}, "ground_state": {"method": "r²SCAN+rVV10", "program": "our DFT code", "energy_above_hull_meV_per_atom": 0, "magnetic_order": "none"}, "notes_on_the_results": {"notes": ["The remaining notes are on the crystal's structure and ground state.", "The crystal's relaxation moved far from the starting structure."]}, "run_times": {"this_property": ["Our DFT code, r²SCAN+rVV10 single point with Bader charges (16 atoms, 100 k-points): 15 s on 16 vCPUs (Intel Xeon)."]}}